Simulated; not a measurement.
{"formula": "V6Rh5Pd", "space_group": "Pm", "property": "Bader charges", "method": {"name": "r²SCAN, with Bader's analysis of the density", "program": "our DFT code", "known_error": "In our tests on over 100 crystals, our DFT code's and VASP's mean charges of an element differed by 0.01 e in the median, and by about 0.3 e at most, in perchlorates, where our DFT code's match a calculation with all the electrons."}, "notes": ["Sites are numbered by element in the order of the structure's list, and are given only where an element's atoms differ by 0.05 e or more.", "A Bader charge is not an oxidation state: in a salt it's usually smaller, and in an alloy it also counts how the atoms share the space.", "Our own script averages the atoms' charges, and gives any maximum of the density on a bond between two like atoms of a non-metal or metalloid to those atoms.", "Electrons between the atoms, as in an electride, count as an atom's unless the density has a maximum there.", "The remaining notes are on the crystal's structure and ground state.", "r²SCAN can give a metal moments that are too large, or that the real one lacks, and can choose the wrong order."], "caution": "The crystal's structure or ground state is in some doubt; see the notes after the results.", "structure": {"cell": {"a": 4.504, "b": 5.529, "c": 6.573, "beta": 95.5}, "sites": [["V", "2c", 0, 0.2438, 0], ["V", "2c", 0.2817, 0.2484, 0.6841], ["V", "2c", 0.5664, 0.2497, 0.3815], ["Rh", "1a", 0.0658, 0, 0.3365], ["Rh", "1a", 0.499, 0, 0.0448], ["Rh", "1a", 0.7814, 0, 0.6893], ["Rh", "1b", 0.0666, 0.5, 0.332], ["Rh", "1b", 0.7864, 0.5, 0.6905], ["Pd", "1b", 0.5017, 0.5, 0.0399]], "relaxed_in": "r²SCAN", "starting_structure": "a calculated one from the Alexandria database"}, "values": {"mean_charges_e": {"V": 1.04, "Rh": -1.06, "Pd": -0.93}, "charges_of_unlike_sites_e": {"V1": 1.09, "V2": 0.94, "V3": 1.08, "Rh1": -1.01, "Rh2": -1.0, "Rh3": -1.14, "Rh4": -1.02, "Rh5": -1.13}, "mean_basin_volumes_Å3": {"V": 9.8, "Rh": 17.3, "Pd": 17.2}}, "ground_state": {"method": "r²SCAN", "program": "our DFT code", "energy_above_hull_meV_per_atom": 31, "magnetic_order": "ferrimagnetic", "kind_of_order_is_decided_in_this_method": false}, "notes_on_the_results": {"notes": ["The remaining notes are on the crystal's structure and ground state.", "The crystal's relaxation began in space group P2/m with 12 atoms in the primitive cell, and didn't keep that symmetry.", "Against the structure on which the magnetic orders were first compared, the lowest one's relaxation strains the crystal by up to 3.3% and shifts atoms by up to 0.28 Å."]}, "run_times": {"this_property": ["Our DFT code, r²SCAN single point with Bader charges (12 atoms, 576 k-points, spin-polarised): 2.3 min on 16 vCPUs (AMD EPYC)."]}}